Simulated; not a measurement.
{"material": "amorphous Si₂₀As₁₃Se₆₇", "family": "selector and phase-change alloys", "design": {"base": "Se", "second": "Si", "second_percent": 20, "third": "As", "third_percent": 13, "fourth": null, "fourth_percent": 0}, "nominal_atomic_percent": {"As": 13.0, "Se": 67.0, "Si": 20.0}, "method": "One cell of this glass, which learned potentials quenched from the melt and DFT then relaxed. One cell's values scatter about the glass's. The melts were cooled under a load, which was chosen to bring six trial glasses near their measured densities. So fast a quench leaves more disorder than a real glass has, and the composition may really crystallise or unmix. VASP then calculated the cells in r²SCAN+rVV10 at one k-point, without spin. A cell counts as relaxed if no force is over 0.15 eV/Å. A learned potential proposes how the ions follow a strain or a field, and directions in which it slides are pinned. That can leave one cell's modulus a fifth too high. The moduli are Voigt's averages, an upper bound. Neighbours are counted within 0.4 Å of the sum of their covalent radii but not across four-membered rings, and their means are over the atoms. The mean bond length averages each kind of bond's median. The formation energy is from the elements' crystals and molecules, whose runs had their own cutoff and k-meshes, with no correction. The electrons' responses are plain r²SCAN's. The spectrum is of independent electrons on a finer mesh, with the empty bands raised by HSE06's shift. Tauc's line is fitted where α is 100,000 to 400,000 per cm. The index is at 1550 nm, from that spectrum alone. The index leaves out the defects' absorption, below the Tauc gap or under 0.25 eV in r²SCAN. A nearly gapless cell's index can be a fifth from the others'.", "check_against_measurements": {"summary": "Against measurements on chalcogenide films and glasses, this method's mean error, and its root-mean-square error in a change, were: density 3% low and 4% (32 cases, and 1 with no value); Young's modulus 14% low and 20% (32 cases); index 7% high and 11% (18 cases); dielectric constant κ 4% high and 24% (8 cases, and 2 with no value); Tauc gap 22% low and 29% (27 cases). Over amorphous materials of all sorts, they were 1% high and 2% for 50 bond lengths, and 1% high and 13% for 53 coordination numbers. Between like materials the Tauc gap did no better than predicting no change. There were too few cases to judge dielectric constant κ. No formation energy or thermal conductivity was compared.", "properties": {"density": {"bar": "met", "least_change_taken_as_resolved": "10%"}, "Young's modulus": {"bar": "missed, with an error in a change of 20%, against a bar of 13% and 44% for predicting no change", "least_change_taken_as_resolved": "22%"}, "refractive index": {"bar": "missed, with an error in a change of 11%, against a bar of 3.5% and 22% for predicting no change", "least_change_taken_as_resolved": "13%"}, "mean bond length": {"bar": "missed, with an error in a change of 2.7% among films, against a bar of 2% and 22% for predicting no change", "least_change_taken_as_resolved": "4%"}, "mean coordination number": {"bar": "missed, with an error in a change of 13% (15% among films), against a bar of 10% and 69% for predicting no change", "least_change_taken_as_resolved": "17%"}}, "failed": {"Tauc gap, between like materials": "an error in a change of 29%, against a bar of 9% and 24% for predicting no change"}}, "atoms_in_the_cell": {"As": 12, "Se": 66, "Si": 20}, "density_g_per_cm3": 3.763, "youngs_modulus_gpa": 13.913, "mean_coordination": 2.531, "mean_bond_length_angstrom": 2.336, "formation_energy_ev_per_atom": -0.268, "static_dielectric_constant": 7.623, "refractive_index": 2.362, "tauc_gap_ev": 2.198, "bulk_modulus_gpa": 11.149, "shear_modulus_gpa": 5.384, "electronic_dielectric_constant": 5.649, "hse06_gap_between_levels_at_gamma_ev": 1.338, "failures": [], "structure_from_the_learned_potential": {"cubic_cell_side_angstrom": 14.425, "positions_angstrom": {"As": [[10.578, 7.392, 1.452], [8.97, 9.102, 10.085], [11.157, 0.696, 7.562], [6.944, 12.291, 14.112], [6.865, 11.735, 5.787], [0.343, 10.06, 7.783], [8.016, 2.692, 2.165], [0.613, 1.835, 9.867], [1.701, 5.673, 4.73], [7.284, 5.29, 5.728], [12.582, 10.425, 0.915], [1.902, 10.326, 4.517]], "Se": [[0.311, 4.242, 10.213], [9.353, 0.124, 11.247], [6.539, 10.464, 1.219], [14.113, 0.424, 2.251], [0.245, 7.266, 3.858], [8.651, 11.102, 12.912], [7.009, 9.455, 8.674], [3.553, 9.885, 2.833], [12.755, 6.882, 0.506], [12.389, 13.888, 9.253], [2.161, 8.56, 12.891], [12.103, 12.548, 14.297], [13.19, 6.456, 7.009], [3.82, 7.566, 2.885], [5.584, 4.469, 14.325], [8.582, 5.01, 2.746], [6.77, 5.81, 8.055], [11.207, 8.042, 4.253], [5.666, 12.857, 4.041], [1.009, 1.503, 7.49], [8.959, 2.592, 14.361], [1.51, 11.842, 0.503], [3.411, 10.662, 6.435], [2.998, 1.949, 10.353], [5.182, 9.215, 5.884], [12.371, 6.743, 11.121], [6.625, 1.834, 5.346], [12.23, 2.865, 7.557], [3.672, 9.189, 9.799], [0.994, 12.405, 7.749], [9.983, 1.877, 3.303], [9.482, 4.41, 6.268], [0.185, 3.403, 0.285], [3.193, 1.26, 0.85], [14.295, 9.63, 10.149], [8.687, 11.071, 4.343], [4.757, 3.971, 3.29], [5.972, 7.88, 12.599], [12.514, 10.616, 7.107], [0.362, 0.474, 12.893], [10.996, 3.476, 9.479], [8.074, 13.493, 7.057], [9.481, 6.847, 13.612], [5.928, 1.263, 12.556], [4.002, 3.692, 7.18], [11.767, 3.804, 12.846], [1.366, 4.231, 2.228], [1.977, 12.647, 3.944], [13.126, 11.326, 3.12], [6.954, 2.02, 9.035], [10.048, 7.804, 8.343], [10.025, 11.264, 9.686], [7.543, 4.527, 11.429], [4.314, 14.241, 7.477], [2.325, 12.163, 11.491], [12.365, 4.415, 3.837], [10.316, 9.815, 1.266], [8.262, 13.496, 1.365], [12.444, 14.136, 5.77], [3.832, 5.572, 11.105], [3.977, 7.201, 5.237], [6.418, 12.803, 10.419], [13.063, 11.724, 12.285], [7.817, 7.634, 5.28], [2.783, 1.399, 4.525], [0.684, 5.095, 6.779]], "Si": [[10.139, 4.024, 4.123], [7.918, 7.704, 7.555], [8.606, 12.393, 11.057], [7.082, 3.149, 13.205], [3.9, 7.801, 11.604], [4.538, 2.699, 5.188], [7.318, 11.96, 2.755], [11.526, 6.094, 13.162], [3.186, 1.729, 8.108], [0.365, 12.654, 2.33], [7.15, 0.509, 10.767], [12.669, 6.522, 4.752], [13.197, 12.765, 7.439], [5.753, 5.622, 12.343], [0.632, 12.613, 12.973], [6.458, 0.625, 7.292], [2.984, 2.662, 2.631], [12.565, 4.483, 10.818], [1.93, 9.936, 11.071], [0.909, 1.273, 0.52]]}}, "structure_relaxed_by_dft": {"cubic_cell_side_angstrom": 14.334, "positions_angstrom": {"As": [[10.472, 7.452, 1.549], [8.937, 8.95, 10.214], [10.992, 0.799, 7.502], [6.872, 12.067, 14.055], [7.025, 11.58, 5.905], [0.17, 9.943, 7.573], [8.035, 2.675, 2.153], [0.519, 1.702, 9.702], [1.791, 5.716, 4.971], [7.346, 5.223, 5.606], [12.527, 10.501, 0.935], [1.833, 10.287, 4.4]], "Se": [[0.33, 4.082, 10.254], [9.271, 0.077, 11.19], [6.628, 10.265, 1.32], [14.097, 0.526, 2.235], [0.38, 7.27, 3.963], [8.599, 10.955, 12.797], [6.889, 9.112, 8.884], [3.579, 9.686, 2.816], [12.644, 6.893, 0.627], [12.138, 13.726, 9.109], [1.934, 8.534, 12.762], [11.987, 12.603, 14.223], [13.075, 6.531, 7.065], [3.851, 7.38, 2.83], [5.567, 4.484, 14.275], [8.671, 4.991, 2.694], [6.698, 5.567, 7.939], [11.271, 8.086, 4.197], [5.735, 12.631, 4.174], [0.966, 1.461, 7.308], [8.91, 2.578, 14.238], [1.483, 11.876, 0.395], [3.264, 10.382, 6.406], [2.916, 1.743, 10.205], [5.129, 9.063, 5.85], [12.442, 6.71, 11.159], [6.639, 1.83, 5.29], [12.269, 2.857, 7.575], [3.499, 9.12, 9.694], [0.845, 12.288, 7.442], [10.03, 1.845, 3.253], [9.544, 4.362, 6.203], [0.079, 3.521, 0.378], [3.184, 1.384, 0.663], [14.018, 9.664, 9.967], [8.822, 11.007, 4.364], [4.789, 4.03, 3.248], [5.76, 7.904, 12.638], [12.25, 10.511, 6.909], [0.267, 0.599, 12.749], [10.938, 3.574, 9.394], [8.11, 13.434, 7.08], [9.43, 6.871, 13.537], [5.838, 1.284, 12.472], [3.962, 3.63, 7.11], [11.68, 3.786, 12.841], [1.523, 4.4, 2.062], [2.211, 12.572, 3.769], [13.137, 11.378, 3.14], [6.862, 1.992, 8.988], [9.965, 7.495, 8.56], [9.897, 11.102, 9.545], [7.449, 4.568, 11.342], [4.298, 14.08, 7.297], [2.2, 12.139, 11.285], [12.453, 4.425, 3.845], [10.275, 9.883, 1.326], [8.132, 13.392, 1.354], [12.106, 14.039, 5.637], [3.743, 5.556, 11.056], [4.257, 6.952, 5.207], [6.316, 12.685, 10.372], [12.856, 11.745, 12.185], [7.883, 7.599, 5.375], [2.8, 1.419, 4.344], [0.692, 5.203, 6.977]], "Si": [[10.226, 3.993, 4.065], [7.874, 7.481, 7.664], [8.523, 12.256, 10.943], [7.021, 3.158, 13.106], [3.732, 7.79, 11.546], [4.542, 2.686, 5.1], [7.37, 11.829, 2.815], [11.471, 6.091, 13.151], [3.133, 1.629, 7.957], [0.468, 12.682, 2.294], [7.066, 0.473, 10.717], [12.671, 6.536, 4.78], [12.934, 12.655, 7.254], [5.66, 5.646, 12.297], [0.546, 12.64, 12.795], [6.431, 0.609, 7.227], [3.028, 2.747, 2.491], [12.502, 4.448, 10.826], [1.74, 9.908, 10.927], [0.901, 1.391, 0.459]]}}, "run_times": ["melt and quench on a learned NEP in LAMMPS, and an anneal on PET-MAD-S 1.6, 6 runs (98 to 102 atoms): 1,008 to 1,158 s each on 4 vCPUs (AMD EPYC).", "r²SCAN+rVV10 relaxation in VASP, 6 runs (98 to 102 atoms): 344 to 1,510 s each on 16 vCPUs (AMD EPYC, Intel Xeon).", "r²SCAN response to a field in VASP, 4 runs (98 to 102 atoms): 769 to 2,119 s each on 16 vCPUs (AMD EPYC, Intel Xeon).", "r²SCAN+rVV10 force constants in VASP, 4 runs (98 to 102 atoms): 693 to 988 s each on 16 vCPUs (AMD EPYC).", "r²SCAN+rVV10 elastic constants in VASP, 6 runs (98 to 102 atoms): 870 to 1,180 s each on 16 vCPUs (AMD EPYC, Intel Xeon).", "HSE06 levels in VASP, 4 runs (98 to 102 atoms): 182 to 283 s each on 16 vCPUs (AMD EPYC).", "r²SCAN optical spectrum in VASP, 4 runs (98 to 102 atoms): 376 to 1,246 s each on 16 vCPUs (AMD EPYC, Intel Xeon)."]}